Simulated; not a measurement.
{"formula": "Zn2AlCr3Se8", "space_group": "R-3m", "property": "Bader charges", "method": {"name": "r²SCAN, with Bader's analysis of the density", "program": "our DFT code", "known_error": "In our tests on over 100 crystals, our DFT code's and VASP's mean charges of an element differed by 0.01 e in the median, and by about 0.3 e at most, in perchlorates, where our DFT code's match a calculation with all the electrons."}, "notes": ["Sites are numbered by element in the order of the structure's list, and are given only where an element's atoms differ by 0.05 e or more.", "A Bader charge is not an oxidation state: in a salt it's usually smaller, and in an alloy it also counts how the atoms share the space.", "Our own script averages the atoms' charges, and gives any maximum of the density on a bond between two like atoms of a non-metal or metalloid to those atoms.", "The remaining notes are on the crystal's structure and ground state.", "r²SCAN can choose the wrong magnetic order, or give one to a crystal that really has none."], "caution": "The crystal's structure or ground state is in some doubt; see the notes after the results.", "structure": {"cell": {"a": 7.462, "c": 18.253}, "sites": [["Zn", "6c", 0, 0, 0.3758], ["Al", "3a", 0, 0, 0], ["Cr", "9d", 0.5, 0, 0.5], ["Se", "6c", 0, 0, 0.2409], ["Se", "18h", 0.1542, 0.8458, 0.0866]], "relaxed_in": "r²SCAN", "starting_structure": "a calculated one, made by putting other elements into a structure from the Materials Project or the Crystallography Open Database and relaxing it with the learned potential PET-OMat"}, "values": {"mean_charges_e": {"Zn": 0.84, "Al": 2.24, "Cr": 1.29, "Se": -0.97}, "charges_of_unlike_sites_e": {"Se1": -0.86, "Se2": -1.01}, "mean_basin_volumes_Å3": {"Zn": 15.0, "Al": 5.4, "Cr": 10.7, "Se": 28.2}}, "ground_state": {"method": "r²SCAN", "program": "our DFT code", "energy_above_hull_meV_per_atom": 6, "magnetic_order": "antiferromagnetic"}, "notes_on_the_results": {"notes": ["The remaining notes are on the crystal's structure and ground state.", "Without a U, the gap in r²SCAN of a compound with moments on an open d shell can be several times too narrow."]}, "run_times": {"this_property": ["Our DFT code, r²SCAN single point with Bader charges (28 atoms, 64 k-points, spin-polarised): 39 s on 16 vCPUs (AMD EPYC)."]}}